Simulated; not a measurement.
{"property": "XPS core-level shifts at a defect", "host": "rutile GeO₂", "formula": "GeO2", "space_group": "P4_2/mnm", "defect": "Al on a site of Ge next to a vacancy of O", "symbol": "Al_Ge–v_O(-1)", "charge": -1, "series": ["Core-level shifts of Al in rutile GeO₂", "Core-level shifts of the host's atoms around a guest on a site of Ge next to a vacancy of O in rutile GeO₂"], "method": "Every value is calculated by DFT, and not measured, in the plane-wave PAW program VASP 6.6.1. The cell has 144 sites, on a lattice from r²SCAN in our DFT code, with one mean-value k-point, a cutoff of 410 eV, a finer grid for the density than usual and the PAW files Al_GW, Ge_d_GW and O. The start is the lowest state of this charge in an earlier search of many sites, shapes and spins, in r²SCAN and HSE06. Its relaxation is in the meta-GGA r²SCAN, as a closed shell. That state's bonds, charges and core levels are used to choose at most three atoms, within 5.5 Å of the defect. On that structure, r²SCAN, the screened hybrid HSE06 and the GGA PBEsol give each one's binding energy as the difference of two total energies (ΔSCF), without and with a whole core hole. Its electron leaves the cell, the valence electrons relax, and the atoms and the other core electrons are held. The hole has no spin, and there is no spin–orbit coupling. Such an energy holds a constant of the PAW file, so only its shift is given, from a reference in the same supercell. Our own code aligns each cell with the perfect one by its far atoms' core levels, and takes out the potential of a charged defect's images, as Kumagai and Oba's point charges (Phys. Rev. B 89, 195205) in the crystal's calculated static permittivity. Bader charges are from critic2, with the smooth valence density summed in the whole density's basins, so they can differ from all-electron ones. The warm-ups start from neutral atoms' density, which in a charged cell draws a harmless warning from VASP's mixer (BRMIX).", "definitions": "A positive shift is to a higher binding energy. It's that between two peaks of one sample, with one Fermi level, in the limit of few defects. A defect that moves the Fermi level also moves all the peaks together, which isn't counted. A charged defect's own potential is counted, with no screening by free carriers or by a nearby defect of the other sign. The initial-state part is from the Kohn–Sham core level in the ground state, and the screening part is the rest, which is negative where the electrons screen the hole better than at the reference. The final state is the one that an SCF with a closed shell reached, and there are no satellites, widths or intensities. Few atoms lie beside a dilute defect, so a shift doesn't show that its peak could be seen. A small v is a vacancy.", "lab_check": "This method missed its lab check, whose mark was a mean miss of 25%. On 36 shifts of a host's atom with one or two known bonds changed, r²SCAN's mean miss was 0.63 eV, or 56% of the measured shifts' mean size (59% in HSE06 and 52% in PBEsol). Of the 34 that were measured at 0.3 eV or more, it gave 33 the right sign and 1 almost no shift, but it gave the smaller shift of Si–H in silicon the wrong sign. All are lines of O, C, Si, Ge or As, so no metal's line was checked, and none was measured at a lone defect in a bulk crystal. They are of the same bond at a surface, at an interface or in a film, where its strain, screening and charge differ. Our shift was too large in 13 of the 14 where our defect was charged (mostly O–H), and too small in 15 of the 22 where it was neutral. On 6 shifts between two forms of a guest, mostly in heavily doped or implanted samples, r²SCAN's mean miss was 2.55 eV (89%), with every sign right. Most of that miss is from two shifts in SiO₂ between forms of opposite charge, which it made about 2.5 times too large.", "known_error": "In our tests in r²SCAN, a cell about twice as large moved 35 shifts at 16 charged defects by a mean 0.02 eV (1.5% of their mean size) and at most 0.08, and 12 shifts at 6 neutral ones by a mean 0.04 eV (6%) and at most 0.15, at a deep defect in silicon. A cutoff of 600 eV with harder PAW files for the light elements moved 20 shifts by a mean 0.01 eV (0.7%). Like atoms' core levels in the perfect cells differ by up to 0.04 eV, and mostly by under 0.01, so a shift of under 0.1 eV means little. Searching 61 defects again, with three times the random moves, found a lower state at 7 of their 183 stable charges (4%).", "notes": ["Any electrons in the empty site are counted in its neighbours' Bader charges, and can be shared out unevenly among like atoms, so only their sum is reliable.", "In our tests on a few gas molecules, the frozen core of this PAW file for Al put two Al 2p shifts a mean 0.15 eV (12%) off all-electron ΔSCF's in PySCF."], "lines": [{"line": "Al 2p", "atom": "Al1", "which": "the defect's own Al", "neighbours_in_r²SCAN": "5 O at 1.78 to 1.86 Å", "Bader_charge_in_r²SCAN_e": 2.51, "against": "the line of Al_Ge(-1) in the same crystal", "shift_eV": {"r²SCAN": 0.24, "HSE06": 0.26, "PBEsol": 0.24}, "agreement_between_methods": "The three methods agree on the sign. They span 0.02 eV, or 8% of their mean size.", "parts_in_r²SCAN_eV": {"initial_state": 0.31, "screening": -0.07}, "alignment_and_images_included_in_r²SCAN_eV": -0.02, "reference_sites_in_r²SCAN": [{"neighbours": "6 O at 1.88 to 1.92 Å", "Bader_charge_e": 2.54}]}, {"line": "O 1s", "atom": "O5", "which": "the O whose bonds the defect changes most, or one of several such, which is on or near a site of its own, 1.9 Å from the nearest part of the defect", "neighbours_in_r²SCAN": "1 Al at 1.86 Å and 2 Ge at 1.87 to 1.89 Å", "Bader_charge_in_r²SCAN_e": -1.4, "against": "the line of O in the perfect crystal", "shift_eV": {"r²SCAN": -0.52, "HSE06": -0.54, "PBEsol": -0.5}, "agreement_between_methods": "The three methods agree on the sign. They span 0.04 eV, or 8% of their mean size.", "parts_in_r²SCAN_eV": {"initial_state": -0.64, "screening": 0.12}, "alignment_and_images_included_in_r²SCAN_eV": -0.28, "reference_sites_in_r²SCAN": [{"neighbours": "3 Ge at 1.88 to 1.91 Å", "Bader_charge_e": -1.29}]}, {"line": "Ge 2p", "atom": "Ge3", "which": "the Ge whose bonds the defect changes most, or one of several such, which is on or near a site of its own, 1.7 Å from the nearest part of the defect", "neighbours_in_r²SCAN": "5 O at 1.91 to 1.95 Å", "Bader_charge_in_r²SCAN_e": 1.96, "against": "the line of Ge in the perfect crystal", "shift_eV": {"r²SCAN": -1.09, "HSE06": -1.1, "PBEsol": -0.99}, "agreement_between_methods": "The three methods agree on the sign. They span 0.11 eV, or 10% of their mean size.", "parts_in_r²SCAN_eV": {"initial_state": -0.51, "screening": -0.58}, "alignment_and_images_included_in_r²SCAN_eV": -0.28, "reference_sites_in_r²SCAN": [{"neighbours": "6 O at 1.88 to 1.91 Å", "Bader_charge_e": 2.58}]}], "structure_in_r²SCAN": {"shape": "One Al lies on a 6-fold site of Ge, with 5 O at 1.78 to 1.86 Å. A 3-fold site of O is empty, 2.12 Å from the Al.", "largest_force_eV_per_Å": 0.03, "triplet_above_the_closed_shell_at_this_structure_and_k_point_eV": 2.29, "nearest_and_most_shifted_atoms": {"columns": "atom, x, y and z (Å from the defect's middle), Bader charge (e), and initial-state shift (eV; Al 2p, Ge 2p and O 1s) from its own site in the perfect crystal, or for one of the defect's own atoms from its reference", "rows": ["Al1 0.748 -0.748 0.000 +2.51 +0.31", "Ge2 -1.563 1.563 1.316 +1.96 -0.51", "Ge3 -1.563 1.563 -1.316 +1.96 -0.51", "O4 2.007 -2.007 0.000 -1.40 -0.55", "O5 -0.273 -1.426 1.393 -1.40 -0.64", "O6 1.426 0.274 1.393 -1.40 -0.64", "O7 -0.273 -1.426 -1.394 -1.40 -0.64", "O8 1.426 0.273 -1.394 -1.40 -0.64", "O9 -2.540 2.541 0.000 -1.28 -0.64", "O10 -2.964 0.229 -1.418 -1.28 -0.25", "O11 -0.229 2.964 -1.418 -1.28 -0.25", "O12 -0.229 2.965 1.418 -1.28 -0.25", "O13 -2.965 0.229 1.418 -1.28 -0.25", "Ge14 0.591 -0.591 2.827 +2.57 -0.35", "Ge15 0.591 -0.591 -2.827 +2.57 -0.35", "O16 -0.744 0.744 2.855 -1.28 -0.34"]}, "references": {"Al_Ge(-1)": "One Al lies on a 6-fold site of Ge, with 6 O at 1.88 to 1.92 Å."}, "primitive_cell_Å": ["0.0000 0.0000 2.8701", "4.4116 0.0000 0.0000", "0.0000 4.4116 0.0000"], "supercell_matrix": [[3, 0, 2], [-3, 2, 0], [-3, 0, 2]], "nearest_image_Å": 12.3}, "run_times": ["r²SCAN relaxation in VASP, with core levels and a triplet's single point, 2 runs (143 to 144 atoms): 725 to 726 s each on 16 vCPUs (AMD EPYC, Intel Xeon).", "r²SCAN relaxation of the perfect cell in VASP, with core levels (144 atoms): 446 s on 16 vCPUs (AMD EPYC).", "r²SCAN single point in VASP, and its Bader charges in critic2, 3 runs (143 to 144 atoms): 378 to 536 s each on 16 vCPUs (AMD EPYC, Intel Xeon).", "r²SCAN single points without a core hole and with each, in VASP, from a semilocal warm-up, 4 runs (143 to 144 atoms): 334 to 1,187 s each on 16 vCPUs (AMD EPYC, Intel Xeon).", "HSE06 single point without a core hole, in VASP, from a semilocal warm-up, 3 runs (143 to 144 atoms): 956 to 1,376 s each on 16 vCPUs (AMD EPYC).", "HSE06 single point with a core hole, in VASP, from a semilocal warm-up, 6 runs (143 to 144 atoms): 765 to 1,617 s each on 16 vCPUs (AMD EPYC, Intel Xeon).", "PBEsol single points without a core hole and with each, in VASP, from a semilocal warm-up, 4 runs (143 to 144 atoms): 226 to 408 s each on 16 vCPUs (AMD EPYC).", "PBEsol single point without a core hole, in VASP, from a semilocal warm-up (144 atoms): 263 s on 16 vCPUs (AMD EPYC)."]}